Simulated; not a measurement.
{"material": "Al0.75Sc0.25N with O on 12.5% of the anion sites and compensating vacancies on 4.17% of the cation sites, stress-free", "wanted": "its permittivity, stiffness and piezoelectric constants", "series": ["Wurtzites with 6 O on anion sites and 2 cation vacancies, in a cell of 48 formula units, stress-free: the host changes", "Al0.75Sc0.25N with 3n O on anion sites and n cation vacancies, in a cell of 48 formula units, stress-free: the number n changes"], "method": "Plane-wave PAW DFT in our DFT code, at 0 K, in a neutral periodic cell of 48 formula units, Al34Sc12N42O6, with a smooth cutoff centred at 570 eV (510 in HSE06). Structures were searched with the learned potential PET-MAD, and relaxed on the forces of r²SCAN+rVV10. The cations are in one fixed quasi-random arrangement. Vacancies and guest anions are on the lowest sites that a search of the stress-free phase found. The cell's a and c are relaxed, and it keeps its hexagonal shape. Values in r²SCAN, PBEsol, LDA and HSE06 are each relaxed again in that functional, on its own lattice. Gaps are between the last filled and the first empty level on four k-points that include Γ, after a search for lower electronic states. Optical permittivities and Born charges are by perturbation theory, on k-points that our DFT code refines. The ions' harmonic response, the stiffness and the Berry phases are by finite differences on the k-point (¼, ¼, ¼), and in HSE06 on those four points.", "definitions": "Permittivities are relative and at fixed strain, stiffnesses are at fixed field, and piezoelectric constants are the proper ones. All are those of one domain, with no part from moving walls, hopping defects or a change of phase. Axis 3 is c, from a cation to the anion that it bonds along c, and the tensors are averaged about it. d33f = e33/C33 and e31f = e31 − e33·C13/C33 are a clamped film's, kt² = e33²/(e33² + ε₀·ε33·C33), and the sound speed is the longitudinal one at open circuit. The effective polar frequency is that at which one vibration with all the Born charges' strength would give the ions' part of the permittivity. The shifts are means along axis 3, for a field or a strain along it, and linearity is tested only there. Coordinations are Hoppe's effective ones.", "known_errors": ["Mean errors of r²SCAN+rVV10 against measurements at room temperature, with marks that were set beforehand: undoped wurtzites' stiffness, 5% on 15 values (mark 10%); undoped wurtzites' piezoelectric constants, 17% on 6 values (mark 20%); undoped wurtzites' static permittivity, 8% on 5 values (mark 15%); AlScN's stiffness, 5% on 14 values (mark 10%) and 8% on 6 changes with doping (mark 50%); AlScN's piezoelectric constants e, 10% on 11 values (mark 20%) and 22% on 2 changes with doping (mark 50%); AlScN's piezoelectric constants d, 13% on 7 values (mark 30%); d33 in wurtzite alloys other than AlScN, 57% on 4 values (mark 30%), which misses; their gain in d33, 37% on 6 changes with doping (mark 50%); AlN alloys' coupling, 36% on 7 values (mark 30%) and 65% on 2 changes with doping (mark 50%), which misses; AlN alloys' sound speed, 6% on 5 values (mark 7%) and 20% on 3 changes with doping (mark 50%); AlN alloys' static permittivity, 19% on 8 values (mark 20%); wurtzites' optical permittivity, 12% on 11 values (mark 10%) and 37% on 5 changes with doping (mark 50%), which misses.", "For AlN and its alloys alone, the sizes were off by these amounts: static permittivity −35 to +15% (9 values); constants e −13 to +24% (14 values); constants d −22 to +28% (9 values); coupling −4 to +94% (7 values); stiffness −16 to +14% (19 values); optical permittivity −6 to −3% (3 values).", "Most alloys' measured values are films' or resonators', and laboratories differ by up to about half, so that error may not all be the method's. Strained films, GaN's piezoelectric constants and hosts other than AlN, GaN and ZnO weren't checked against measurements.", "Against denser k-meshes, in three alloys, the semilocal permittivities, stiffnesses and e33 moved by 0.2% at most, and the shears' e by under 2%.", "In 8 polar cells VASP, along our DFT code's patterns of shifts, differed on average by 12.6% in the ions' part of ε33, 1.2% in e33 and 0.3% in C33.", "In 12 nitride alloys, the standard deviation between two or three quasi-random arrangements was 0 to 8% in e33, 1 to 12% in d33f and 0 to 5% in ε33."], "phases": {"wurtzite": {"static_permittivity_33": {"r²SCAN+rVV10": 11.62, "r²SCAN": 11.66, "PBEsol": 12.45, "LDA": 12.17, "HSE06": 11.48}, "static_permittivity_11": {"r²SCAN+rVV10": 8.72, "r²SCAN": 8.76, "PBEsol": 9.24, "LDA": 9.06, "HSE06": 8.56}, "optical_permittivity_33": {"r²SCAN+rVV10": 4.69, "r²SCAN": 4.67, "PBEsol": 5.12, "LDA": 5.06, "HSE06": 4.49}, "optical_permittivity_11": {"r²SCAN+rVV10": 4.55, "r²SCAN": 4.53, "PBEsol": 4.93, "LDA": 4.88, "HSE06": 4.36}, "e33_C_per_m2": {"r²SCAN+rVV10": 2.01, "r²SCAN": 1.94, "PBEsol": 2.11, "LDA": 2.22, "HSE06": 2.0}, "e31_C_per_m2": {"r²SCAN+rVV10": -0.6, "r²SCAN": -0.57, "PBEsol": -0.61, "LDA": -0.64, "HSE06": -0.58}, "e15_C_per_m2": {"r²SCAN+rVV10": -0.24, "r²SCAN": -0.23, "PBEsol": -0.25, "LDA": -0.26, "HSE06": -0.23}, "d33_pm_per_V": {"r²SCAN+rVV10": 13.2, "r²SCAN": 12.4, "PBEsol": 16.1, "LDA": 16.8, "HSE06": 13.2}, "d31_pm_per_V": {"r²SCAN+rVV10": -4.8, "r²SCAN": -4.5, "PBEsol": -5.8, "LDA": -6.0, "HSE06": -4.7}, "d15_pm_per_V": {"r²SCAN+rVV10": -2.4, "r²SCAN": -2.3, "PBEsol": -2.7, "LDA": -2.7, "HSE06": -2.3}, "d33f_pm_per_V": {"r²SCAN+rVV10": 8.48, "r²SCAN": 8.11, "PBEsol": 9.88, "LDA": 10.08, "HSE06": 8.48}, "e31f_C_per_m2": {"r²SCAN+rVV10": -1.59, "r²SCAN": -1.5, "PBEsol": -1.75, "LDA": -1.87, "HSE06": -1.58}, "thickness_coupling_kt2_percent": {"r²SCAN+rVV10": 14.2, "r²SCAN": 13.2, "PBEsol": 15.9, "LDA": 17.2, "HSE06": 14.3}, "C33_GPa": {"r²SCAN+rVV10": 237, "r²SCAN": 239, "PBEsol": 214, "LDA": 220, "HSE06": 236}, "C11_GPa": {"r²SCAN+rVV10": 306, "r²SCAN": 305, "PBEsol": 287, "LDA": 300, "HSE06": 308}, "C12_GPa": {"r²SCAN+rVV10": 142, "r²SCAN": 138, "PBEsol": 137, "LDA": 146, "HSE06": 140}, "C13_GPa": {"r²SCAN+rVV10": 117, "r²SCAN": 114, "PBEsol": 115, "LDA": 122, "HSE06": 117}, "C44_GPa": {"r²SCAN+rVV10": 99, "r²SCAN": 99, "PBEsol": 92, "LDA": 96, "HSE06": 101}, "sound_speed_along_c_km_per_s": {"r²SCAN+rVV10": 9.15, "r²SCAN": 9.16, "PBEsol": 8.79, "LDA": 8.87, "HSE06": 9.14}, "gap_eV": {"r²SCAN+rVV10": 3.24, "r²SCAN": 3.26, "PBEsol": 2.84, "LDA": 2.82, "HSE06": 4.21}, "lattice_constants_A": {"r²SCAN+rVV10": [3.228, 4.973], "r²SCAN": [3.232, 4.986], "PBEsol": [3.235, 4.967], "LDA": [3.21, 4.919], "HSE06": [3.23, 4.973]}, "what_explains_them_in_r²SCAN+rVV10": {"c_over_a": 1.54, "mean_u": 0.3958, "least_and_most_buckling_of_a_column_A": [0.05, 0.66], "volume_per_cation_site_A3": 22.44, "density_g_per_cm3": 3.301, "by_element": {"Al": {"coordination": 4.0, "bond_A": 1.887, "bader_charge_e": 2.5, "born_charge_11_33_e": [2.6, 2.71], "shift_against_N_pm_per_MV_per_cm": 0.24, "shift_against_N_pm_per_percent_of_strain": 0.95}, "Sc": {"coordination": 4.1, "bond_A": 2.076, "bader_charge_e": 1.91, "born_charge_11_33_e": [3.03, 3.24], "shift_against_N_pm_per_MV_per_cm": 0.45, "shift_against_N_pm_per_percent_of_strain": 1.96}, "N": {"coordination": 3.7, "bond_A": 1.923, "bader_charge_e": -2.33, "born_charge_11_33_e": [-2.67, -2.76]}, "O": {"coordination": 2.8, "bond_A": 1.86, "bader_charge_e": -1.67, "born_charge_11_33_e": [-2.15, -2.49], "shift_against_N_pm_per_MV_per_cm": -0.05, "shift_against_N_pm_per_percent_of_strain": -0.21}}, "largest_shear_stress_that_the_held_shape_leaves_GPa": 1.7, "vacancies'_and_guest_anions'_sites": [{"what": "cation vacancy", "bonded_sites": ["O", "O", "O", "O"], "nearest_vacancy_A": 5.5}, {"what": "cation vacancy", "bonded_sites": ["N", "N", "O", "O"], "nearest_vacancy_A": 5.5}, {"what": "O", "bonded_sites": ["Al", "Al", "Al", "vacancy"], "nearest_vacancy_A": 2.0}, {"what": "O", "bonded_sites": ["Al", "Al", "Al", "vacancy"], "nearest_vacancy_A": 2.0}, {"what": "O", "bonded_sites": ["Al", "Al", "Sc", "vacancy"], "nearest_vacancy_A": 2.0}, {"what": "O", "bonded_sites": ["Al", "Al", "Sc", "vacancy"], "nearest_vacancy_A": 1.9}, {"what": "O", "bonded_sites": ["Al", "Al", "Sc", "vacancy"], "nearest_vacancy_A": 2.0}, {"what": "O", "bonded_sites": ["Al", "Sc", "Sc", "vacancy"], "nearest_vacancy_A": 2.0}], "effective_polar_frequency_11_33_per_cm": [615, 500], "ions'_part_of_the_permittivity_33": {"linear": 6.92, "between fields of ±1 MV/cm": 6.92}, "with_the_ions_clamped": {"e33_C_per_m2": -0.45, "C33_GPa": 380}, "ions'_part_of_e33_C_per_m2": {"linear": 2.46, "between strains of ±0.5%": 2.47}}}}, "changes": {"from": "AlN with Sc on 25% of the cation sites, stress-free", "the wurtzite phase's static permittivity along c": {"r²SCAN+rVV10": -0.35, "r²SCAN": -0.32, "PBEsol": -0.35, "LDA": -0.41, "HSE06": -0.38, "methods_agree_on_the_sign": "yes"}, "the wurtzite phase's e33, in C/m²": {"r²SCAN+rVV10": -0.24, "r²SCAN": -0.23, "PBEsol": -0.25, "LDA": -0.27, "HSE06": -0.27, "methods_agree_on_the_sign": "yes"}, "the wurtzite phase's d33 with its plane clamped, in pm/V": {"r²SCAN+rVV10": -0.58, "r²SCAN": -0.55, "PBEsol": -0.67, "LDA": -0.76, "HSE06": -0.72, "methods_agree_on_the_sign": "yes"}, "the wurtzite phase's thickness coupling kt², in %": {"r²SCAN+rVV10": -1.9, "r²SCAN": -1.8, "PBEsol": -2.1, "LDA": -2.3, "HSE06": -2.3, "methods_agree_on_the_sign": "yes"}, "the wurtzite phase's C33, in GPa": {"r²SCAN+rVV10": -11, "r²SCAN": -12, "PBEsol": -10, "LDA": -10, "HSE06": -10, "methods_agree_on_the_sign": "yes"}}, "r²SCAN+rVV10_structure_of_the_wurtzite_phase": {"cell_A": [[9.684, 0.0, 0.0], [0.0, 11.182, 0.0], [0.0, 0.0, 9.945]], "fractional_positions": {"Al": "0.9980 0.0050 0.0018; 0.1567 0.2539 0.9967; 0.9961 0.1641 0.2514; 0.1583 0.4142 0.2475; 0.9929 0.0054 0.5020; 0.1560 0.2536 0.5053; 0.9941 0.1692 0.7532; 0.1568 0.4190 0.7535; 0.9982 0.4998 0.0017; 0.9990 0.6690 0.2545; 0.1561 0.9166 0.2564; 0.9915 0.4955 0.5027; 0.9892 0.6645 0.7543; 0.1605 0.9222 0.7532; 0.5065 0.4093 0.2585; 0.5074 0.2463 0.5075; 0.3320 0.4960 0.0078; 0.5038 0.7488 0.9974; 0.5078 0.9154 0.2573; 0.5194 0.7507 0.5059; 0.5008 0.9131 0.7456; 0.8345 0.2471 0.0019; 0.6723 0.1600 0.2583; 0.6743 0.9964 0.5053; 0.8327 0.2489 0.5044; 0.6762 0.1644 0.7508; 0.8377 0.4158 0.7544; 0.6666 0.5023 0.9984; 0.8366 0.7495 0.0020; 0.8378 0.9202 0.2530; 0.6770 0.5002 0.5067; 0.8357 0.7502 0.5021; 0.6783 0.6699 0.7533; 0.8409 0.9154 0.7490", "Sc": "0.1541 0.7530 0.9936; 0.3301 0.0042 0.0196; 0.4997 0.2532 0.0008; 0.3319 0.0029 0.4652; 0.3269 0.1624 0.7251; 0.5031 0.4207 0.7414; 0.3339 0.6733 0.2428; 0.3295 0.4945 0.4833; 0.3297 0.6737 0.7452; 0.6716 0.9939 0.9912; 0.8351 0.4112 0.2429; 0.6725 0.6684 0.2453", "N": "0.9998 0.0041 0.1933; 0.9962 0.1675 0.4421; 0.1436 0.4114 0.4349; 0.9997 0.0045 0.6915; 0.1417 0.2612 0.6952; 0.9958 0.1680 0.9438; 0.1633 0.4200 0.9467; 0.0103 0.5109 0.1903; 0.1509 0.7564 0.2045; 0.9980 0.5047 0.6933; 0.9814 0.6551 0.9401; 0.1559 0.9299 0.9417; 0.3320 0.9778 0.2299; 0.3302 0.1841 0.4930; 0.5191 0.4099 0.4517; 0.3294 0.9754 0.6880; 0.5188 0.2438 0.6991; 0.3178 0.1771 0.9468; 0.4990 0.4301 0.9479; 0.3339 0.4794 0.2063; 0.5063 0.7613 0.1849; 0.5231 0.9080 0.4465; 0.3146 0.4991 0.6889; 0.5180 0.7494 0.6944; 0.3397 0.6600 0.9608; 0.4949 0.9060 0.9350; 0.6691 0.9994 0.2022; 0.8320 0.2332 0.1917; 0.6702 0.1613 0.4491; 0.8321 0.4121 0.4525; 0.6731 0.9974 0.7001; 0.8340 0.2512 0.6952; 0.6782 0.1700 0.9386; 0.8340 0.4140 0.9512; 0.6556 0.4939 0.1875; 0.8485 0.7601 0.1920; 0.6758 0.6635 0.4539; 0.8384 0.9144 0.4458; 0.6860 0.5086 0.6976; 0.8395 0.7530 0.6910; 0.6716 0.6685 0.9482; 0.8514 0.9077 0.9384", "O": "0.1276 0.2649 0.1809; 0.9722 0.6501 0.4371; 0.1400 0.9337 0.4359; 0.1432 0.7579 0.7371; 0.5321 0.2568 0.2051; 0.3685 0.6698 0.4470"}}, "run_times": ["one phase's search with PET-MAD, and its r²SCAN+rVV10 relaxations in our DFT code, 2 runs (94 atoms): 773 to 2,644 s each on 8 vCPUs (AMD EPYC).", "r²SCAN+rVV10 relaxations and responses to fields and strains, for 1 phase, in our DFT code (94 atoms): 615 s on 16 vCPUs (AMD EPYC).", "the phases relaxed again in r²SCAN, in our DFT code, with steps from PET-MAD (94 atoms): 46 s on 8 vCPUs (AMD EPYC).", "r²SCAN relaxations and responses to fields and strains, for 1 phase, in our DFT code (94 atoms): 528 s on 16 vCPUs (Intel Xeon).", "the phases relaxed again in PBEsol, in our DFT code, with steps from PET-MAD (94 atoms): 56 s on 8 vCPUs (AMD EPYC).", "PBEsol relaxations and responses to fields and strains, for 1 phase, in our DFT code (94 atoms): 348 s on 16 vCPUs (AMD EPYC).", "the phases relaxed again in LDA, in our DFT code, with steps from PET-MAD (94 atoms): 34 s on 8 vCPUs (AMD EPYC).", "LDA relaxations and responses to fields and strains, for 1 phase, in our DFT code (94 atoms): 203 s on 16 vCPUs (AMD EPYC).", "HSE06 relaxations and responses to fields and strains, for 1 phase, in our DFT code (94 atoms): 129 s on one H200."]}